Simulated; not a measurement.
{"material": "amorphous SiO₂/largely crystalline HfO₂ with an oxide layer of 50% Ca and 50% Ce, at 10.9×10¹⁴ cations/cm²", "family": "thinner and thicker dipole layers between amorphous silica and largely crystalline hafnia", "design": {"dopant": "Ca", "codopant": "Ce", "share": 50, "cations": 12}, "added_cations_1e14_per_cm2": {"Ca": 5.44, "Ce": 5.44}, "method": "Learned potentials made this structure. NEP89 quenched the two films, and PET-MAD relaxed them, and then, with every mass set to 25 u, melted the middle of the stack at 5000 K, held it at 3200 K for 4.5 ps, cooled it to 1400 K in 9 ps and then to 100 K, and relaxed it. r²SCAN at 500 eV (PAW, Γ point, dipole correction) then relaxed it for up to 12 steps, towards 0.12 eV/Å. Atoms tagged 0 stayed where the potentials put them, and those tagged 2 moved as one body. The undoped stacks' and crystalline oxides' values were calculated beforehand in the DFT code, with the same PAW files. A threshold shift is the vacuum step of a blank, which is the same stack with a layer of HfO₂, less this stack's. The blank's layer has as many cations as this one. What HSE06 adds to the blank is taken from a blank with eight. No cell was tested for whether bonds still join the silica to the hafnia.", "check_against_measurements": "At this dose the method failed its check. With La, Al and Y, mean shifts from the blank were 0.37 V off, where predicting no shift gives 0.29, though the three came out in the measured order. From the stack with no layer, which wasn't the check's zero, they were 0.20 V off. The measured values were interpolated or scaled from other doses, and the other elements and quantities are unchecked at this one. No measured shift was compared for Ca. No measured shift was compared for Ce.", "limits": "There is no silicon channel, gate metal or fixed charge, and the layer was put at the interface by hand. The potentials have no explicit long-range electrostatics. PET-MAD's energies favour large dipoles more than r²SCAN's do, so it probably exaggerates differences between layers. The slab's free faces can set its gap. The melt's height is fixed by an assumed volume for each oxide, which the added thickness mostly repeats.", "note": "This is one small glass. Its step scatters from glass to glass by 0.6 to 1.2 V, depending on the layer, so only the mean of many is a prediction. A state's shares are as the DFT code divides it among the atoms, and another division would give other shares.", "zero_of_the_shifts": "The blank only adds HfO₂ to HfO₂, which should shift nothing, yet its vacuum step lies 0.41 ± 0.05 V from that of the stack with no layer, for an unknown cause. So the zero of these shifts is unsure by about that much, and those from the blank were mostly more negative than the measured ones.", "threshold_shift_of_all_cells_V": {"mean": -0.842, "standard_error": 0.06, "cells": 122, "mean_from_the_stack_with_no_layer": -0.416}, "r2SCAN": {"vacuum_step_hafnia_less_silica_eV": -0.307, "slab_gap_eV": 1.323, "highest_filled_state_shares": {"O": 0.95, "Si": 0.0, "Hf": 0.04, "Ce": 0.0, "Ca": 0.0}, "lowest_empty_state_shares": {"O": 0.05, "Si": 0.0, "Hf": 0.0, "Ce": 0.95, "Ca": 0.0}, "threshold_shift_V": -1.421, "largest_force_left_eV_per_angstrom": 0.523, "dopants": {"Ca": {"effective_coordination_number": 5.61, "oxygen_bond_angstrom": 2.388, "share_of_its_oxygens_on_Si": 0.53, "share_of_its_oxygens_on_Hf": 0.43}, "Ce": {"effective_coordination_number": 5.16, "oxygen_bond_angstrom": 2.234, "share_of_its_oxygens_on_Si": 0.37, "share_of_its_oxygens_on_Hf": 0.67}}, "Si_O_Si_bridges": 40, "oxygens_on_one_Si": 16, "O_O_bonds": 0}, "structure_from_the_learned_potentials": {"cell_angstrom": [10.5, 10.5, 30.0], "elements": "O O O Si O Si Si Si Si O O O Si O O Si O O Si O Si O O Si O Si O Si O Si O O O O O Si O O Si O Si O O O O O O Si O O O O O O O Si O Si Si Si Si O Si O O O O O Si O O O O Hf O Hf Hf O O O O O O O O O Hf Hf O O O Hf O Hf O O O O Hf O Hf O O O Hf O Hf Hf O O O O Hf Hf Hf O Hf Hf O Hf O O O Hf Hf Hf O O O Hf O Hf O O O O O O O O Hf O O O Ce O Ca O Ca Ce Ca O O O O Ca O Ca O O O Ce O O Ce O Ce Ca Ce O O O O O", "tags": "101001111001011111000011000010001111110101010010000100011110101101010100221221221222211121211122222122112111212212211112111122121221112121111222111111111111111111111111111111", "positions_angstrom": [[2.705, 5.411, 10.206], [8.64, 5.703, 7.48], [2.414, 9.864, 9.015], [5.654, 4.928, 6.67], [6.681, 10.021, 8.78], [6.051, 0.966, 9.072], [1.9, 1.828, 11.315], [2.483, 6.562, 11.35], [1.54, 4.785, 9.218], [6.353, 4.644, 8.117], [8.553, 8.902, 7.362], [4.801, 7.473, 15.348], [1.719, 0.686, 8.461], [7.163, 2.992, 15.521], [1.315, 6.274, 12.398], [7.81, 4.434, 15.999], [4.753, 0.816, 10.053], [2.343, 6.276, 15.367], [2.967, 1.622, 5.892], [2.766, 3.223, 5.581], [8.082, 9.222, 8.859], [2.188, 3.916, 7.95], [7.95, 7.898, 9.822], [3.171, 7.678, 15.386], [8.873, 7.211, 5.333], [7.969, 4.474, 8.327], [9.904, 9.843, 5.321], [2.728, 4.519, 6.535], [8.738, 6.178, 11.801], [0.227, 0.651, 5.862], [0.451, 7.987, 6.703], [4.494, 1.259, 5.399], [6.442, 7.464, 11.827], [9.114, 10.237, 9.528], [8.061, 4.298, 9.919], [2.953, 8.386, 9.26], [1.392, 1.592, 9.745], [4.899, 9.525, 12.042], [8.563, 2.838, 5.939], [5.758, 3.817, 11.46], [8.208, 5.837, 5.91], [7.042, 1.948, 9.962], [2.876, 1.287, 7.486], [3.047, 2.996, 11.404], [8.455, 3.114, 7.553], [5.592, 3.574, 5.805], [0.514, 2.036, 12.068], [9.53, 8.482, 6.149], [0.432, 0.506, 7.478], [6.58, 5.996, 5.862], [1.726, 0.815, 5.2], [2.054, 7.895, 10.518], [4.114, 5.325, 6.796], [0.811, 6.047, 8.489], [7.326, 1.817, 5.524], [8.123, 7.665, 11.452], [4.885, 1.652, 12.604], [4.352, 0.469, 11.597], [4.992, 8.047, 11.36], [1.43, 6.865, 7.237], [4.432, 3.216, 12.271], [1.761, 5.754, 6.086], [7.207, 3.281, 10.936], [0.451, 4.056, 10.143], [8.563, 4.352, 5.254], [2.724, 0.477, 11.768], [5.712, 1.647, 7.638], [4.506, 8.23, 9.8], [5.797, 2.002, 6.067], [8.919, 8.702, 12.342], [2.737, 7.598, 7.867], [9.898, 2.016, 5.558], [8.128, 2.911, 22.987], [9.602, 9.91, 24.371], [9.478, 1.158, 20.956], [9.604, 2.91, 24.371], [1.764, 8.16, 23.268], [6.768, 8.301, 21.093], [0.398, 4.658, 24.739], [2.878, 6.41, 22.984], [6.763, 4.522, 21.074], [5.598, 6.412, 22.79], [8.456, 1.161, 24.8], [3.205, 4.66, 24.798], [8.126, 6.413, 22.987], [4.767, 0.506, 16.393], [5.3, 2.934, 20.632], [2.764, 8.12, 19.423], [0.397, 8.161, 24.742], [6.981, 4.649, 17.406], [5.597, 9.91, 22.79], [5.325, 9.904, 20.72], [4.214, 6.82, 18.826], [0.182, 6.341, 20.586], [0.351, 2.909, 22.783], [5.646, 1.16, 24.746], [2.88, 2.91, 22.983], [8.457, 8.162, 24.8], [4.351, 2.909, 24.374], [1.466, 1.118, 21.073], [7.015, 1.161, 23.275], [3.204, 1.161, 24.797], [1.395, 4.691, 21.162], [4.195, 2.718, 18.761], [7.016, 4.661, 23.273], [2.262, 2.234, 14.554], [5.25, 6.415, 20.647], [0.097, 9.863, 20.667], [0.348, 9.909, 22.784], [4.256, 4.671, 20.579], [0.349, 6.411, 22.785], [8.458, 4.663, 24.799], [7.973, 8.158, 19.375], [7.013, 8.162, 23.277], [1.767, 4.659, 23.268], [9.274, 6.397, 18.796], [2.503, 4.188, 14.945], [0.134, 2.756, 17.368], [0.704, 10.392, 14.717], [4.348, 9.91, 24.374], [4.159, 8.158, 20.996], [9.429, 4.674, 20.695], [6.744, 2.732, 19.132], [7.873, 4.686, 19.318], [1.766, 1.161, 23.267], [9.602, 6.411, 24.371], [10.355, 7.883, 15.9], [5.646, 4.66, 24.744], [1.649, 1.176, 17.165], [4.349, 6.409, 24.374], [5.601, 2.909, 22.789], [8.027, 1.12, 19.595], [1.353, 9.687, 19.076], [4.241, 1.16, 20.848], [3.204, 8.16, 24.796], [7.668, 5.541, 14.872], [0.397, 1.161, 24.739], [6.77, 1.128, 21.176], [4.121, 4.239, 13.475], [9.501, 8.094, 20.771], [0.152, 2.993, 20.716], [2.876, 9.911, 22.984], [8.126, 9.911, 22.987], [5.645, 8.16, 24.749], [0.189, 6.217, 16.84], [1.442, 4.237, 16.749], [0.339, 8.402, 13.547], [1.511, 8.099, 21.112], [5.813, 6.043, 13.826], [5.551, 2.645, 16.892], [9.54, 1.659, 10.206], [1.436, 6.54, 18.919], [9.284, 2.79, 18.963], [4.079, 3.948, 16.256], [9.192, 9.962, 19.019], [3.02, 4.731, 18.591], [6.645, 10.032, 19.139], [10.438, 9.977, 16.961], [0.504, 4.174, 14.032], [3.968, 6.93, 12.018], [1.36, 2.963, 19.109], [5.378, 8.843, 17.195], [2.955, 8.542, 16.795], [2.673, 8.684, 14.219], [10.136, 4.654, 12.193], [6.826, 6.43, 19.414], [2.71, 1.109, 19.143], [10.167, 1.826, 14.178], [2.688, 0.291, 15.191], [9.603, 1.472, 16.371], [8.348, 2.968, 12.021], [7.27, 8.25, 17.385], [4.055, 9.719, 19.009], [9.374, 4.313, 16.558]]}, "structure_after_r2SCAN": {"cell_angstrom": [10.5, 10.5, 30.0], "elements": "O O O Si O Si Si Si Si O O O Si O O Si O O Si O Si O O Si O Si O Si O Si O O O O O Si O O Si O Si O O O O O O Si O O O O O O O Si O Si Si Si Si O Si O O O O O Si O O O O Hf O Hf Hf O O O O O O O O O Hf Hf O O O Hf O Hf O O O O Hf O Hf O O O Hf O Hf Hf O O O O Hf Hf Hf O Hf Hf O Hf O O O Hf Hf Hf O O O Hf O Hf O O O O O O O O Hf O O O Ce O Ca O Ca Ce Ca O O O O Ca O Ca O O O Ce O O Ce O Ce Ca Ce O O O O O", "tags": "101001111001011111000011000010001111110101010010000100011110101101010100221221221222211121211122222122112111212212211112111122121221112121111222111111111111111111111111111111", "positions_angstrom": [[2.698, 5.321, 10.131], [8.64, 5.703, 7.48], [2.358, 9.84, 9.019], [5.654, 4.928, 6.67], [6.681, 10.021, 8.78], [5.986, 0.917, 9.034], [1.765, 1.758, 11.343], [2.414, 6.442, 11.274], [1.482, 4.74, 9.196], [6.353, 4.644, 8.117], [8.553, 8.902, 7.362], [4.539, 7.119, 14.808], [1.719, 0.686, 8.461], [6.993, 2.211, 14.724], [1.188, 6.057, 12.196], [7.664, 3.618, 15.21], [4.666, 0.7, 9.958], [2.167, 5.797, 15.024], [2.967, 1.622, 5.892], [2.766, 3.223, 5.581], [8.082, 9.222, 8.859], [2.188, 3.916, 7.95], [7.894, 7.923, 9.829], [2.904, 7.225, 14.958], [8.873, 7.211, 5.333], [7.969, 4.474, 8.327], [9.904, 9.843, 5.321], [2.728, 4.519, 6.535], [8.864, 6.531, 11.907], [0.227, 0.651, 5.862], [0.451, 7.987, 6.703], [4.494, 1.259, 5.399], [6.344, 7.403, 11.773], [9.122, 10.225, 9.536], [8.034, 4.269, 9.934], [2.903, 8.37, 9.262], [1.362, 1.584, 9.724], [4.764, 9.443, 12.045], [8.563, 2.838, 5.939], [5.679, 3.766, 11.313], [8.208, 5.837, 5.91], [6.977, 1.907, 9.865], [2.876, 1.287, 7.486], [2.96, 2.895, 11.297], [8.455, 3.114, 7.553], [5.592, 3.574, 5.805], [0.322, 1.934, 11.982], [9.53, 8.482, 6.149], [0.432, 0.506, 7.478], [6.58, 5.996, 5.862], [1.726, 0.815, 5.2], [2.006, 7.829, 10.503], [4.114, 5.325, 6.796], [0.811, 6.047, 8.489], [7.326, 1.817, 5.524], [7.97, 7.815, 11.47], [4.88, 1.564, 12.421], [4.26, 0.376, 11.494], [4.88, 7.969, 11.345], [1.43, 6.865, 7.237], [4.368, 3.104, 12.11], [1.761, 5.754, 6.086], [7.127, 3.184, 10.857], [0.336, 4.031, 10.066], [8.563, 4.352, 5.254], [2.63, 0.372, 11.695], [5.712, 1.647, 7.638], [4.456, 8.215, 9.785], [5.797, 2.002, 6.067], [8.447, 9.059, 12.359], [2.737, 7.598, 7.867], [9.898, 2.016, 5.558], [7.872, 2.15, 22.268], [9.346, 9.149, 23.653], [9.213, 0.412, 20.22], [9.348, 2.149, 23.653], [1.508, 7.399, 22.55], [6.513, 7.561, 20.336], [0.142, 3.897, 24.02], [2.622, 5.649, 22.265], [6.543, 3.74, 20.35], [5.342, 5.651, 22.071], [8.2, 0.401, 24.081], [2.949, 3.899, 24.079], [7.87, 5.652, 22.269], [4.515, 0.006, 15.723], [5.059, 2.17, 19.951], [2.517, 7.389, 18.682], [0.141, 7.4, 24.023], [6.796, 3.93, 16.579], [5.341, 9.15, 22.072], [5.076, 9.168, 20.025], [3.802, 5.929, 18.263], [-0.087, 5.62, 19.872], [0.095, 2.149, 22.065], [5.39, 0.399, 24.028], [2.624, 2.15, 22.264], [8.201, 7.402, 24.082], [4.095, 2.148, 23.655], [1.204, 0.355, 20.388], [6.759, 0.401, 22.557], [2.948, 0.4, 24.078], [1.144, 3.941, 20.392], [3.909, 1.967, 18.135], [6.76, 3.9, 22.555], [2.4, 1.942, 13.912], [4.954, 5.664, 19.951], [-0.183, 9.105, 19.972], [0.092, 9.148, 22.066], [4.019, 3.881, 20.015], [0.093, 5.65, 22.066], [8.202, 3.902, 24.08], [7.701, 7.363, 18.63], [6.757, 7.401, 22.558], [1.511, 3.898, 22.55], [8.95, 5.647, 18.034], [2.408, 3.788, 14.641], [-0.178, 1.97, 16.679], [0.346, 10.012, 14.017], [4.092, 9.149, 23.656], [3.907, 7.441, 20.285], [9.158, 3.966, 19.973], [6.462, 2.021, 18.357], [7.611, 3.953, 18.598], [1.51, 0.4, 22.549], [9.346, 5.65, 23.652], [10.118, 7.241, 15.248], [5.39, 3.899, 24.025], [1.352, 0.51, 16.41], [4.093, 5.648, 23.655], [5.345, 2.149, 22.071], [7.783, 0.389, 18.839], [1.067, 9.005, 18.388], [3.979, 0.409, 20.199], [2.948, 7.399, 24.077], [7.705, 4.773, 14.099], [0.141, 0.4, 24.02], [6.534, 0.405, 20.436], [4.106, 4.114, 13.316], [9.22, 7.32, 20.045], [-0.157, 2.252, 20.022], [2.62, 9.15, 22.266], [7.87, 9.15, 22.269], [5.389, 7.399, 24.03], [-0.093, 5.482, 16.095], [1.182, 3.573, 16.282], [0.068, 7.982, 13.053], [1.243, 7.354, 20.383], [5.775, 5.755, 13.507], [5.302, 2.073, 16.31], [9.547, 1.754, 9.932], [1.077, 5.877, 18.171], [8.982, 2.096, 18.281], [3.859, 3.468, 15.968], [8.903, 9.184, 18.337], [2.609, 3.954, 18.181], [6.355, 9.379, 18.384], [10.227, 9.228, 16.37], [0.408, 4.188, 13.851], [3.904, 6.791, 11.932], [1.022, 2.118, 18.422], [5.198, 8.497, 16.51], [2.694, 7.971, 16.396], [2.316, 8.224, 13.822], [9.896, 4.535, 12.174], [6.5, 5.662, 18.664], [2.453, 0.362, 18.506], [8.903, 0.668, 13.486], [2.311, -0.089, 14.482], [9.143, 0.629, 15.866], [8.234, 2.741, 11.92], [6.996, 7.601, 16.657], [3.821, 9.024, 18.357], [9.178, 3.466, 15.828]]}, "run_times": ["melt and quench of 2 cells with the learned potential PET-MAD, 64 runs (174 atoms): 2,897 to 6,172 s each on 4 vCPUs (AMD EPYC, Intel Xeon).", "r²SCAN relaxation, 128 runs (174 atoms): 492 to 6,508 s each on 16 vCPUs (AMD EPYC, Intel Xeon).", "HSE06 single point, 3 runs (174 atoms): 1,021 to 1,399 s each on 16 vCPUs (Intel Xeon)."]}